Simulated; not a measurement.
{"formula": "RbAgNpCl6", "space_group": "P-31c", "property": "refractive index and optical absorption", "method": {"name": "r²SCAN+rVV10 by independent particles, moved to HSE06's gap, without excitons, local fields, phonons or spin–orbit coupling", "program": "dft", "known_error": "We have no test on magnets, and in our tests on 54 other crystals with direct gaps over 1.2 eV, it missed the refractive index measured below the gap by 3% on average."}, "notes": ["In a magnet one shift for all transitions is crude, and those within an ion's own shell, which colour many such crystals, are missing. With Np, spin–orbit coupling could lower the edge by anything from almost nothing to about 1.2 eV, and no value from this spectrum is corrected for that. If p, d or f levels of Np form a band edge, spin–orbit coupling mixes them, which can brighten a weak or forbidden transition, though not one that parity forbids. r²SCAN+rVV10 misplaces the f levels of Np, so the transitions from or to them are unreliable.", "Spin–orbit coupling, which is left out, splits a partly filled f shell, and may change the gap and this spectrum markedly.", "The onsets share the error of HSE06's gap. We have no test on such magnets, and in our tests on four magnetic dioxides of actinides HSE06 missed the measured gap by 0.3 eV on average.", "The remaining notes are on the crystal's structure and ground state.", "A partly filled 5f shell has several states in r²SCAN, and a calculation can end in one that is up to 0.1 eV per atom above the lowest, with another gap and another ranking of the magnetic orders.", "The ground state's moments on neptunium are the spins alone, without the orbital moments that spin–orbit coupling brings. The real moments on neptunium, and their order, may be quite different, or they may vanish.", "r²SCAN puts the filled 5f levels of neptunium too high and the empty ones too low, so the real gap may be much wider than r²SCAN's, as it was by 1.5 to 2 eV in our tests of three dioxides.", "r²SCAN+rVV10 can choose the wrong magnetic order, or give one to a crystal that really has none."], "caution": "The crystal's structure or ground state is in some doubt; see the notes after the results.", "values": {"refractive_index_at_long_wavelengths": 1.72, "electronic_permittivity": 2.95, "refractive_index_at_589_nm": 1.76, "refractive_index_at_589_nm_by_polarisation": {"across c": 1.77, "along c": 1.73}, "birefringence_at_long_wavelengths": 0.025, "birefringence_at_589_nm": 0.038, "abbe_number": 18, "onset_of_direct_absorption_at_1_per_μm_eV": 2.92, "onset_above_band_gap_eV": 0.05, "onset_of_direct_absorption_at_10_per_μm_eV": 4.15, "direct_absorption_at_589_nm_per_μm": 0, "efficiency_of_an_ideal_solar_cell_0.5_μm_thick_by_direct_absorption_percent": 4.4}, "structure": {"cell": {"a": 6.792, "c": 14.679}, "sites": [["Rb", "2b", 0, 0, 0], ["Ag", "2c", "1/3", "2/3", 0.25], ["Np", "2d", "2/3", "1/3", 0.25], ["Cl", "12i", 0.0137, 0.3639, 0.6451]], "relaxed_in": "r²SCAN+rVV10", "starting_structure": "a calculated one from the Alexandria database"}, "ground_state": {"method": "r²SCAN+rVV10", "program": "dft", "energy_above_hull_meV_per_atom": 30, "magnetic_order": "ferromagnetic", "kind_of_order_is_decided_in_this_method": false}, "notes_on_the_results": {"notes": ["Every transition is moved up by 1.43 eV, which makes the least direct gap 2.87 eV, as in HSE06. That is also its band gap.", "The transition across r²SCAN+rVV10's least direct gap, at Γ, is weak: its Kane energy 2|p|²/m is 0.02 eV, as a mean over polarisations (0.03 across c and 0.00 along c). That is summed over the 2 transitions within about 0.03 eV of the lowest. No transition at that point up to 3.0 eV higher has a mean Kane energy of 1 eV.", "The polarisations' onsets lie close together: their spread, from where one reaches 1 per μm to where all do, is 0.08 eV.", "Up to 10 eV, the mean ε₂, smoothed by 0.1 eV, has 8 peaks, of which the lowest in energy and the most prominent are 0.48 at 3.1 eV, 0.65 at 4.2 eV, 3.2 at 6.5 eV and 2.8 at 9.2 eV.", "Sunlight (AM1.5G) offers 2.6 mA/cm² above the band gap of 2.87 eV, of which a film 500 nm thick on a mirror, with no reflection at its front, absorbs 1.9. With only the radiative loss of a perfect absorber with that gap, a film's efficiency would be 4.4%.", "The remaining notes are on the crystal's structure and ground state.", "The magnetic order is undecided, since the lowest states are too close to rank with confidence.", "The gap depends on the order: in r²SCAN+rVV10 and on the same k-points, another state, with opposed spins and no net moment, has a gap that is 0.05 eV wider."]}, "run_times": {"this_property": ["HSE06 single point with band energies (18 atoms, 12 k-points, bands at 2 k-points, spin-polarised): 3.7 min on 16 vCPUs (Intel Xeon).", "HSE06 single point with band energies (18 atoms, 12 k-points, bands at 2 k-points, spin-polarised): 2.3 min on 32 vCPUs (Intel Xeon).", "PBEsol+U single point, 8 runs (18 atoms, 9 k-points, spin-polarised): 17 s to 3.1 min each on 4 vCPUs (Intel Xeon), summing to 16 min.", "PBEsol+U search for the lowest filling of the orbitals (18 atoms, 9 k-points, spin-polarised, light settings): 7.4 min on 4 vCPUs (Intel Xeon).", "r²SCAN+rVV10 single point with independent-particle optics, 2 runs (18 atoms, 75 k-points, spin-polarised): 75 s (1 k-point for the optics, 54 empty bands) and 12 min (125 empty bands, k·p interpolation between the k-points) on 16 vCPUs (Intel Xeon).", "Together these used 7.2 vCPU-hours."]}}